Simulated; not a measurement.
{"formula": "C22H26N4O4", "space_group": "P-1", "property": "refractive index and optical absorption", "method": {"name": "r²SCAN+rVV10 by independent particles, moved to HSE06's gap, without excitons, local fields, phonons or spin–orbit coupling", "program": "dft", "known_error": "In our tests on three crystals of molecules or rare-gas atoms the refractive index was 6 to 9% too high, partly because their relaxed cells are denser than the measured ones."}, "notes": ["Local fields, which are strong in a molecule or a molecular ion, would lower the index most along its bonds, and can halve the birefringence, though they hardly changed a carbonate's.", "The onsets rest on HSE06's gap, which is too narrow in such crystals, and leave out excitons, which lower a real edge and so take back much of that error, or reverse it. In our two tests, that gap lay 0.3 and 0.4 eV above the measured edge of absorption.", "Coordinates of k are in the reciprocal axes of the conventional cell.", "The remaining notes are on the crystal's structure and ground state.", "In a crystal of molecules, the gap in r²SCAN+rVV10 was typically 35 to 45% narrower than by G₀W₀ in our tests."], "structure": {"cell": {"a": 7.275, "b": 7.93, "c": 9.275, "alpha": 92.73, "beta": 107.23, "gamma": 105.62}, "sites": [["C", "2i", 0.0433, 0.3546, 0.4452], ["C", "2i", 0.0342, 0.5387, 0.6562], ["C", "2i", 0.0435, 0.2218, 0.0323], ["C", "2i", 0.0773, 0.3925, 0.6003], ["C", "2i", 0.0791, 0.5834, 0.8245], ["C", "2i", 0.2816, 0.4458, 0.1868], ["C", "2i", 0.3244, 0.052, 0.5081], ["C", "2i", 0.3365, 0.9839, 0.3559], ["C", "2i", 0.3638, 0.3519, 0.1094], ["C", "2i", 0.4307, 0.0559, 0.789], ["C", "2i", 0.4459, 0.9782, 0.642], ["H", "2i", 0.0732, 0.2395, 0.4012], ["H", "2i", 0.1066, 0.8637, 0.0271], ["H", "2i", 0.1009, 0.4694, 0.8812], ["H", "2i", 0.1355, 0.3069, 0.6782], ["H", "2i", 0.1675, 0.0177, 0.5053], ["H", "2i", 0.2166, 0.6932, 0.8738], ["H", "2i", 0.2396, 0.0891, 0.8873], ["H", "2i", 0.2532, 0.0434, 0.2645], ["H", "2i", 0.263, 0.8408, 0.3301], ["H", "2i", 0.3466, 0.5636, 0.269], ["H", "2i", 0.3833, 0.1971, 0.5281], ["H", "2i", 0.3745, 0.8347, 0.6268], ["H", "2i", 0.5185, 0.3764, 0.1141], ["O", "2i", 0.2437, 0.0166, 0.7923], ["O", "2i", 0.4247, 0.8492, 0.1084], ["N", "2i", 0.0779, 0.3611, 0.1365], ["N", "2i", 0.214, 0.2124, 0.0134]], "relaxed_in": "r²SCAN+rVV10", "starting_structure": "a measured one from the Crystallography Open Database"}, "values": {"refractive_index_at_long_wavelengths": 1.69, "electronic_permittivity": 2.85, "refractive_index_at_589_nm": 1.72, "refractive_index_at_589_nm_by_polarisation": {"at 41° from b": 1.62, "at 25° from a": 1.71, "at 41° from c": 1.81}, "birefringence_at_long_wavelengths": 0.174, "birefringence_at_589_nm": 0.188, "abbe_number": 36, "onset_of_direct_absorption_at_1_per_μm_eV": 5.31, "onset_above_band_gap_eV": 0.09, "onset_of_direct_absorption_at_10_per_μm_eV": 5.57, "direct_absorption_at_589_nm_per_μm": 0, "efficiency_of_an_ideal_solar_cell_0.5_μm_thick_by_direct_absorption_percent": 0.0}, "ground_state": {"method": "r²SCAN+rVV10", "program": "dft", "energy_above_hull_meV_per_atom": 156, "magnetic_order": "none"}, "notes_on_the_results": {"notes": ["Every transition is moved up by 0.84 eV, which makes the least direct gap 5.30 eV, as in HSE06. The band gap in HSE06 is 5.22 eV, and without phonons nothing is absorbed between the two.", "The transition across r²SCAN+rVV10's least direct gap, at a point near k = (−0.49, 0.38, 0.3), is weak: its Kane energy 2|p|²/m is 0.04 eV, as a mean over polarisations. The first transition at that point whose mean Kane energy is 1 eV or more lies 0.75 eV higher.", "Some polarisation reaches 1 per μm at 5.30 eV, and at 5.43 eV all of them do, a spread of 0.13 eV. The first polarisation lies at 44° from b and the last at 43° from a, 88° apart.", "Up to 12 eV, the mean ε₂, smoothed by 0.1 eV, has 6 peaks, of which the lowest in energy and the most prominent are 2.6 at 5.8 eV, 4.3 at 6.2 eV, 1.7 at 7.3 eV and 2.0 at 8.0 eV.", "The remaining notes are on the crystal's structure and ground state.", "Its volume ends 8% smaller than in the measured structure from which it began. The calculation leaves out thermal and zero-point expansion."]}, "run_times": {"this_property": ["HSE06 single point with band energies (56 atoms, 12 k-points, bands at 7 k-points): 20 s on 16 vCPUs (AMD EPYC).", "r²SCAN+rVV10 single point with independent-particle optics (56 atoms, 40 k-points, 205 bands, k·p interpolation between the k-points): 32 s on 16 vCPUs (AMD EPYC).", "r²SCAN+rVV10 single point with independent-particle optics (56 atoms, 40 k-points, 1 k-point for the optics, 81 empty bands): 25 s on 16 vCPUs (AMD EPYC).", "Together these used 21 vCPU-minutes."]}}